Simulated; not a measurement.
{"formula": "TlCeZnSe3", "space_group": "Cmcm", "property": "orbital make-up of the electronic states", "method": {"name": "r²SCAN+rVV10, with Löwdin's projections of the states", "program": "our DFT code", "known_error": "In our tests on 61 crystals, our DFT code and VASP agreed within 0.05 eV on a centre and 1 point on a share nine times in ten, but another choice of orbitals often changes a share by 10 to 60% of itself, and typically moves a centre by 0.1 eV, or by 0.3 for an early metal's d and 0.7 for a metal's p."}, "notes": ["Our DFT code projects the states on free atoms' orbitals, made orthogonal by Löwdin's method, and our own script averages over energy, so counts and shares are approximate.", "A shell's centre is the mean energy of the middle 80% of its filled states, over all its element's atoms, and its marks are the means around their 10% and 90% points. Its count includes its share of the bonds, so a formally empty shell has one too.", "In our tests against measurement (in arXiv:1505.05245 and arXiv:2007.11150), r²SCAN put the d states of Zn and Cd 1.6 to 3.2 eV too high.", "Energies are from the valence-band top, and states are counted down to −12 eV, or −17 for Tl 6s, Tl 6p, Ce 5d, Zn 3d and Se 4p. A shell may have gaps between its marks, so its centre is a mean and needn't be a level. Weight in a distant band can pull a mark far out, and the centre too.", "The shares of the highest filled and the lowest empty state are means over any states that are degenerate with them. Those within 0.3 eV can differ, since a flatter band nearby can outweigh that state.", "The rest of the states lies in shells that aren't named, such as most elements' outer s, or in no orbital, as between the atoms. Most metals' empty p shells aren't projected on, so their neighbours' counts and shares take in part of that weight.", "The d shell of Ce is wide enough to take in part of the neighbours' states, so its weight in the filled states can be too high.", "These states are calculated without spin–orbit coupling, which would split Ce 4f, Se 4p and Tl 6p.", "The remaining notes are on the crystal's structure and ground state.", "r²SCAN leaves the 4f electron of trivalent Ce at the Fermi level, which can make an insulator a metal. A partly filled 4f shell has several states in r²SCAN, and a calculation can end in one that is up to 0.1 eV per atom above the lowest.", "r²SCAN+rVV10 can choose the wrong magnetic order, or give one to a crystal that really has none."], "caution": "The crystal's structure or ground state is in some doubt; see the notes after the results.", "structure": {"cell": {"a": 4.215, "b": 14.224, "c": 11.293}, "sites": [["Tl", "4c", 0, 0.2507, 0.25], ["Ce", "4a", 0, 0, 0], ["Zn", "4c", 0, 0.5387, 0.25], ["Se", "4c", 0, 0.9349, 0.25], ["Se", "8f", 0, 0.3654, 0.5715]], "relaxed_in": "r²SCAN+rVV10", "starting_structure": "a calculated one from the Open Quantum Materials Database"}, "values": {"filled_shells": {"Tl 6s": {"electrons_per_atom": 1.9, "centre_eV": -5.27, "lower_mark_eV": -6.5, "upper_mark_eV": -1.9}, "Tl 6p": {"electrons_per_atom": 0.9, "centre_eV": null, "lower_mark_eV": null, "upper_mark_eV": -2.2}, "Ce 5d": {"electrons_per_atom": 1.8, "centre_eV": null, "lower_mark_eV": null, "upper_mark_eV": -2.2}, "Ce 4f": {"electrons_per_atom": 1.3, "centre_eV": -0.25, "lower_mark_eV": -2.1, "upper_mark_eV": 0.0}, "Zn 3d": {"electrons_per_atom": 10.0, "centre_eV": -7.71, "lower_mark_eV": -7.8, "upper_mark_eV": -7.6}, "Se 4p": {"electrons_per_atom": 4.7, "centre_eV": -2.97, "lower_mark_eV": -5.2, "upper_mark_eV": -1.8}}, "shares_within_0.3_eV_of_the_valence_band_top_percent": {"Ce 4f": 99}, "shares_within_0.3_eV_of_the_conduction_band_bottom_percent": {"Ce 4f": 89, "Se 4p": 3, "Ce 5d": 3, "Tl 6p": 2, "the rest": 3}, "shares_of_the_highest_filled_state_percent": {"Ce 4f": 99}, "shares_of_the_lowest_empty_state_percent": {"Ce 4f": 56, "Tl 6p": 13, "Se 4p": 7, "Ce 5d": 1, "the rest": 23}}, "ground_state": {"method": "r²SCAN+rVV10", "program": "our DFT code", "energy_above_hull_meV_per_atom": 36, "magnetic_order": "antiferromagnetic", "kind_of_order_is_decided_in_this_method": false}, "notes_on_the_results": {"notes": ["Part of Tl 6p lies far down, among the s bands, which pull its lower mark down to −13.2 eV, and can pull its centre too, which comes out at −5.00 eV, so neither is given as a value.", "Part of Ce 5d lies far down, among the s bands, which pull its lower mark down to −12.3 eV, and can pull its centre too, which comes out at −4.21 eV, so neither is given as a value.", "The remaining notes are on the crystal's structure and ground state.", "The magnetic order is undecided, since the lowest states are too close to rank with confidence.", "The gap depends on the order: in r²SCAN+rVV10 and on the same k-points, another state, with a net moment of 1.0 μB per formula unit, has a gap that is 0.10 eV narrower.", "Beside the open 4f shell of trivalent Ce, the gap in r²SCAN+rVV10 usually opens at the 4f levels, and one of this size was typically a third of HSE06's in our tests."]}, "run_times": {"this_property": ["Our DFT code, r²SCAN+rVV10 single point with density of states (24 atoms, 36 k-points, 280-point k-mesh for the density of states, spin-polarised): 99 s on 16 vCPUs (AMD EPYC)."]}}